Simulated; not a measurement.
{"formula": "Fe2O3", "space_group": "Cmcm", "property": "magnetic ground state among collinear orders", "method": {"name": "r²SCAN+U (U = 2.5 eV on Fe)", "program": "dft", "known_error": "On oxides and halides with a U in our tests, it told rightly whether a magnet has a net moment or is an antiferromagnet in 158 of 184, missed measured ordered moments by 0.3 μB on average, and gave an order to 10 of 11 that really have none. Its competing phases and elements may have used one too. Put on one zero, their energies agreed within 0.13 meV per atom in nine of ten, but about one magnetic run in fifty ended in another state."}, "notes": ["The moments are spins alone, and a site's is that within a sphere whose radius is about 0.4 of its atom's shortest bond.", "A label such as Fe1 counts that element's sites, in the structure's order.", "In our tests on oxides, the gap in r²SCAN with a U missed measured ones by 0.5 eV on average, and was about as often too wide as too narrow."], "caution": "Some of these results are doubtful; see the notes after them.", "structure": {"cell": {"a": 2.816, "b": 9.438, "c": 7.19}, "sites": [["Fe", "4a", 0, 0, 0], ["Fe", "4c", 0, 0.2461, 0.25], ["O", "4c", 0, 0.8963, 0.25], ["O", "8f", 0, 0.3616, 0.5761]], "relaxed_in": "r²SCAN+U (U = 2.5 eV on Fe)", "starting_structure": "a calculated one from the Materials Project"}, "values": {"magnetic_order": "ferrimagnetic", "kind_of_order_is_decided_in_this_method": true, "net_moment_μB_per_formula_unit": 0.0, "site_moments_μB": {"Fe1": 3.92, "Fe2": -3.91, "O1": -0.06}, "list_of_orders": [{"order": "the ground state's order (spins opposed in none of the Fe1–Fe1 pairs at 2.84 Å, all of the Fe1–Fe2 pairs at 2.96 Å, all at 3.31 Å, none of the Fe2–Fe2 pairs at 3.89 Å and all of the Fe1–Fe2 pairs at 4.10 Å)", "energy_meV_per_magnetic_atom": -166}, {"order": "spins opposed in all of the Fe1–Fe1 pairs at 2.84 Å, none of the Fe1–Fe2 pairs at 2.96 Å, half at 3.31 Å, half of the Fe2–Fe2 pairs at 3.89 Å and all of the Fe1–Fe2 pairs at 4.10 Å", "energy_meV_per_magnetic_atom": -153}, {"order": "spins opposed in none of the Fe1–Fe1 pairs at 2.84 Å, all of the Fe1–Fe2 pairs at 2.96 Å, none at 3.31 Å, all of the Fe2–Fe2 pairs at 3.89 Å and all of the Fe1–Fe2 pairs at 4.10 Å", "energy_meV_per_magnetic_atom": -139}, {"order": "parallel spins", "energy_meV_per_magnetic_atom": 0}]}, "measured": ["Measured on Fe2O3 (γ (maghemite)): saturation moment per atom 0.478 μB (0 K).", "Measured on Fe2O3 (maghemite): saturation moment per atom 0.476 μB (powder).", "Measured on Fe2O3 (γ): saturation moment per atom 0.46 μB."], "ground_state": {"method": "r²SCAN+U", "program": "dft", "energy_above_hull_meV_per_atom": 176}, "notes_on_the_results": {"notes": ["By their coarse meshes of k-points, the list's energies can be several meV off.", "In a separate calculation of its elastic constants at 0 K, a strain lowered the structure's energy, so it came out mechanically unstable. These values are for it undistorted.", "The crystal lies 176 meV per atom above another structure of this formula, a measured one (COD 2101167) in space group R-3c.", "Its opposed Fe moments are equal, as in an antiferromagnet, and it counts as ferrimagnetic only because no symmetry relates their sites. Spins are parallel out to 2.82 Å, and opposed in all of the Fe1–Fe2 pairs at 2.94 Å and in all at 3.31 Å. The pairs that O bridges at over 140° are Fe–O–Fe at 4.07 Å (159°), all opposed.", "This is the lowest state found from 12 collinear starts. The list's distances and energies, per Fe, are from rougher runs with fewer k-points, on the structure relaxed from parallel spins. With the two compared states relaxed and with the full k-points, this state lies 174 meV per Fe below parallel spins. The list leaves out further states, from −108 up."]}}